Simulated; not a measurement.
{"formula": "CdZnTe2", "space_group": "P-4m2", "property": "surface energy and band edges", "of": {"face": "(0 0 1)", "termination": "half a plane of Cd, with Te at 1.72 Å beneath it as cut"}, "method": {"name": "r²SCAN+rVV10 on a slab, with HSE06 for the band edges that are marked so", "program": "dft", "known_error": "In our tests on ten faces, ionisation energies were on average 0.4 eV off in HSE06 and 0.8 in r²SCAN, and up to 1.1 and 1.7 too low (MgO), and seven faces' affinities 0.3 and 0.4 eV off on average, and up to 0.9 and 1.2; the surface energy is untested."}, "notes": ["The cut leaves half of one plane on each side, and a face that ends in a whole plane can have very different values.", "The cut breaks 10.2 Cd–Te (2.80 Å) bonds per nm², for the two new faces together.", "The slab is bare and stoichiometric. A learned potential (PET-OMat) chose its cut and starting positions, from which r²SCAN+rVV10 relaxed it, with its middle held. A reconstruction may have been missed.", "The remaining notes are on the crystal's structure and ground state.", "The gap in r²SCAN+rVV10 is typically 20 to 30% too narrow, by our tests.", "With spin–orbit coupling a gap in r²SCAN+rVV10 is usually too narrow, so it needn't be nearer the real one than the gap without."], "caution": "Some of these results are doubtful; see the notes after them.", "values": {"surface_energy_J_per_m2": 0.54, "ionisation_energy_eV": 5.11, "electron_affinity_eV": 3.73, "ionisation_energy_hse06_eV": 5.33, "electron_affinity_hse06_eV": 3.51, "gap_at_face_eV": 1.38, "tensile_surface_stress_averaged_over_directions_N_per_m": 0.1, "outer_atoms_move_out_from_slab_middle_A": {"Cd": -1.41}}, "structure": {"cell": {"a": 4.436, "c": 6.346}, "sites": [["Cd", "1a", 0, 0, 0], ["Zn", "1c", 0.5, 0.5, 0.5], ["Te", "2g", 0, 0.5, 0.2705]], "relaxed_in": "r²SCAN+rVV10", "starting_structure": "an ordered model of a disordered alloy, made by putting other elements into a structure from the Materials Project or the Crystallography Open Database and relaxing it with the learned potential PET-OMat", "slab": {"atoms": 24, "thickness_A": 19.0, "surface_cell": {"a": 6.27, "b": 6.27, "gamma": 90.0}}}, "ground_state": {"method": "r²SCAN+rVV10", "program": "dft", "energy_above_hull_meV_per_atom": 12, "magnetic_order": "none"}, "notes_on_the_results": {"notes": ["Relaxing moves Cd atoms by up to 1.4 Å, so the values are of a face that has rearranged, and may no longer end as it was cut.", "The values leave out spin–orbit coupling, which takes the crystal's gap from 1.38 to 1.11 eV, and can move both band edges.", "Another cut of this face gives 0.47 J/m².", "The remaining notes are on the crystal's structure and ground state.", "Another structure of this formula, one from the Materials Project in space group I-42d, lies 8 meV per atom below the crystal."]}, "run_times": {"this_property": ["The learned potential PET-OMat, first guess at the structure, which DFT may not use (4 atoms): 9 s on 4 vCPUs (AMD EPYC).", "The learned potential PET-OMat, screening and relaxations of candidate slabs, 3 runs (at most 128 atoms): from 17 s (1 face) to 1.7 min (12 faces) on 16 vCPUs (Intel Xeon), summing to 2.5 min.", "r²SCAN+rVV10 single point, 3 runs (cell with vacuum): from 23 s (24 atoms, 20 k-points) to 37 s (40 atoms, 12 k-points) on 16 vCPUs (AMD EPYC), summing to 86 s.", "r²SCAN+rVV10 single point, 13 runs: from 8 s (4 atoms, 120 k-points) to 2.1 min (28 atoms, 12 k-points, cell with vacuum) on 4 vCPUs, summing to 6.9 min.", "r²SCAN+rVV10 relaxation in a fixed cell, 2 runs (16 atoms, cell with vacuum): 34 s (9 k-points, 5 steps) and 83 s (12 k-points, 4 steps) on 4 vCPUs (Intel Xeon).", "r²SCAN+rVV10 relaxation in a fixed cell, 5 runs (cell with vacuum): from 12 s (16 atoms, 9 k-points, 5 steps) to 39 s (24 atoms, 12 k-points, 5 steps) on 16 vCPUs (AMD EPYC), summing to 2.0 min.", "r²SCAN+rVV10 relaxation in a fixed cell (28 atoms, 6 k-points, cell with vacuum, 4 steps): 4 s on one H100 GPU.", "r²SCAN+rVV10 single point with band energies, 4 runs (cell with vacuum): from 18 s (24 atoms, 16 k-points, bands at 10 k-points) to 71 s (40 atoms, 12 k-points, bands at 16 k-points) on 16 vCPUs (AMD EPYC), summing to 2.7 min.", "r²SCAN+rVV10 single point with band energies, 2 runs (4 atoms, bands at 1 k-point): 5 s (64 k-points) and 6 s (108 k-points) on 4 vCPUs (AMD EPYC).", "HSE06 single point with band energies (4 atoms, 108 k-points, bands at 2 k-points): 11 s on 16 vCPUs (AMD EPYC).", "HSE06 single point, 4 runs (cell with vacuum): from 99 s (16 atoms, 4 k-points) to 14 min (28 atoms, 4 k-points) on 16 vCPUs (AMD EPYC), summing to 20 min.", "Together these used 8.3 vCPU-hours and 4 s of an H100.", "These runs were for 4 cuts of its faces together."]}}